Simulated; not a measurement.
{"formula": "RbTlFe2Cl8", "space_group": "C2/m", "property": "band gap", "method": {"name": "HSE06, without phonons or spin–orbit coupling, but for the values that name the coupling", "program": "dft", "known_error": "In our tests on 44 magnetic insulators of 3d metals, HSE06 missed the measured gap, mostly an edge of absorption, by 0.7 eV on average, and was usually too wide."}, "notes": ["Whether the gap is direct is judged in the zone of the magnetic cell, which is twice as large as the crystal's primitive cell and folds its bands.", "Excitations within a partly filled d shell can absorb light far below this gap.", "That is with the moments along c, and is only an estimate, since a magnet's band edges may be other states in the two methods.", "The remaining notes are on the crystal's structure and ground state.", "r²SCAN+U+rVV10 can choose the wrong magnetic order, or give one to a crystal that really has none."], "caution": "The crystal's structure or ground state is in some doubt; see the notes after the results.", "structure": {"cell": {"a": 9.901, "b": 7.129, "c": 10.463, "beta": 91.24}, "sites": [["Rb", "2a", 0, 0, 0], ["Tl", "2c", 0, 0, 0.5], ["Fe", "4i", 0.441, 0, 0.7452], ["Cl", "4i", 0.3245, 0, 0.5631], ["Cl", "4i", 0.3304, 0, 0.9263], ["Cl", "8j", 0.0736, 0.2501, 0.7463]], "relaxed_in": "r²SCAN+U+rVV10 (U = 2.5 eV on Fe)", "starting_structure": "a calculated one from the Alexandria database"}, "values": {"band_gap_eV": 3.33, "gap_type": "indirect", "least_direct_gap_eV": 3.39, "band_gap_with_spin_orbit_eV": 3.31, "sizes_of_the_largest_moments_within_atomic_spheres_μB": {"Fe": 3.94, "Cl": 0.14}}, "ground_state": {"method": "r²SCAN+U+rVV10", "program": "dft", "energy_above_hull_meV_per_atom": 26, "band_gap_eV": 2.57, "band_gap_with_spin_orbit_eV": 2.55, "magnetic_order": "antiferromagnetic"}, "notes_on_the_results": {"notes": ["The gap with spin–orbit coupling is HSE06's, less the 0.02 eV that the coupling takes from the gap in r²SCAN+U+rVV10 on this structure.", "The remaining notes are on the crystal's structure and ground state.", "The crystal's relaxation moved far from the starting structure."]}, "run_times": {"this_property": ["HSE06 single point with band energies (24 atoms, 12 k-points, bands at 5 k-points, spin-polarised): 60 s on 32 vCPUs (AMD EPYC)."]}}